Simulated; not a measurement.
{"formula": "Cu3SbSe3", "space_group": "Pnma", "property": "the gap in a hybrid that is tuned to an exact condition in this crystal", "method": {"name": "an optimally tuned hybrid, starting from the crystal as relaxed in r²SCAN", "program": "Our DFT code; Quantum ESPRESSO 7.5 and the patched development version 8.0dev_s227 for the tuning; Wannier90 4.0.3", "run_in": "an optimally tuned hybrid with spin–orbit coupling", "in_general": "It is a PBE-based variant of Wing et al.'s hybrid (arXiv:2012.03278). Exact exchange has a share 1/ε∞ at long range. At short range it is tuned until removing an electron from a valence Wannier function costs its level's depth. Elements beyond Ni bring spin–orbit coupling. On 16 simple solids' measured cells, ours missed measured gaps by 0.13 eV on average, 0.4 at worst, allowing for omitted zero-point motion. Quantum ESPRESSO gives the energies, Wannier90 the function, pydefect the images' term and our DFT code the bands. Our own scripts find the share and the function's level and spread, and take spin–orbit coupling and off-mesh edges from a simpler hybrid.", "caveats": ["With r²SCAN's permittivity in place of a hybrid's, this version's gaps lay 0.1 eV under the published method's on average in 16 solids, and 0.3 eV under at most."]}, "notes": ["The crystal as relaxed in r²SCAN was calculated, with no atom moved, in a hybrid based on PBE whose share of exact exchange changes smoothly with the distance between electrons, from one value to another, and is half-way at 1.3 Å. That distance, set by a range parameter of 0.2 per bohr, is held fixed. Quantum ESPRESSO and Wannier90 tuned the share, and our DFT code gave the bands."], "caution": "Some of these results are doubtful; see the notes after them.", "values": {"band_gap_by_the_optimally_tuned_hybrid_in_eV": 1.33, "excess_of_the_least_direct_gap_over_the_band_gap_by_the_optimally_tuned_hybrid_in_eV": 0.2, "tuned_share_of_exact_exchange_at_short_range_in_%": 26, "spread_of_the_Wannier_function_that_it's_tuned_on_in_Å²": 0.61}, "structure": {"cell": {"a": 8.017, "b": 10.604, "c": 6.829}, "sites": [["Cu", "4c", 0.209, 0.25, 0.0532], ["Cu", "8d", 0.1034, 0.0508, 0.2269], ["Sb", "4c", 0.2472, 0.25, 0.6165], ["Se", "4c", 0.0089, 0.25, 0.3555], ["Se", "8d", 0.1576, 0.0598, 0.8449]], "relaxed_in": "r²SCAN", "starting_structure": "a measured one from the Crystallography Open Database"}, "notes_on_the_results": {"notes": ["At long range the share is 8.3%, the inverse of the electronic permittivity, which by perturbation theory in r²SCAN is 12.1, the mean of the principal values 10.6, 12.7 and 13.0.", "The share at short range was tuned on a Wannier function of the topmost isolated valence bands (24 per formula unit). Of the functions nearest to Cu, which make up 40% of the levels near the valence top, it had the highest mean level in a first trial. Its centre is at Cu, and its spread is 0.61 Å². The functions nearest to Se make up 60%, and tuning on one of them could move the gap by a few tenths of an eV or more.", "In exact theory, taking an electron out of the highest filled level costs just that level's depth. A solid's bands are too spread out to show whether a hybrid obeys this, so it is asked of the function. In a cell of 56 atoms, with 0.16 eV added for the hole's periodic images, taking the electron out cost 0.19 eV more than the depth at a share of 23%, and 0.06 eV less than the depth at a share of 27%. A straight line through those gives the tuned share, 26.0%. An error of a tenth in the images' term would move that by 0.3 points.", "Band gap in the tuned hybrid, with spin–orbit coupling: 1.33 eV, indirect, from Γ to a point near k = (0, 0.23, 0.27). At their nearest, the two edges' k-points lie 0.28 Å⁻¹ apart. The least direct gap is 1.52 eV, at a point near k = (0.16, 0, 0). Without the coupling the band gap is 1.37 eV. The change that the coupling makes was found on a coarser k-mesh. Here k is in the reciprocal axes of the conventional cell."]}, "run_times": {"this_calculation": ["Our DFT code, r²SCAN DFPT permittivity and Born charges with their ground state (28 atoms, 54 k-points, further k-points of its own for the field's response): 4.5 min on 16 vCPUs (AMD EPYC).", "pydefect, image-charge correction: 1 s on 4 vCPUs (Intel Xeon).", "Our DFT code, PBE-based global hybrid single point (28 atoms, 36 k-points): 3.3 min on 32 vCPUs (AMD EPYC).", "Our DFT code, PBE-based global hybrid single point (28 atoms, 8 k-points): 94 s on 16 vCPUs (AMD EPYC).", "Our DFT code, PBE-based global hybrid single point with band energies (28 atoms, 36 k-points, bands at 8 k-points): 15 min on 32 vCPUs (AMD EPYC).", "Our DFT code, PBE-based global hybrid single point with band energies (28 atoms, 8 k-points, bands at 7 k-points): 4.0 min on 16 vCPUs (AMD EPYC).", "Our DFT code, range-separated hybrid single point (28 atoms, 36 k-points): 3.4 min on 32 vCPUs (AMD EPYC).", "Our DFT code, range-separated hybrid single point (28 atoms, 8 k-points): 2.2 min on 16 vCPUs (AMD EPYC).", "Our DFT code, r²SCAN+SOC single point with band energies (28 atoms, 24 k-points, with a search for the band edges over many further k-points): 1.7 min on 16 vCPUs (AMD EPYC).", "Our DFT code, PBE-based global hybrid+SOC single point with band energies (28 atoms, 8 k-points, bands at 3 k-points): 24 min on 32 vCPUs (AMD EPYC)."]}}